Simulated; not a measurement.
{"formula": "AgGeSbO5", "space_group": "C2/c", "property": "point defect", "of": {"defect": "V on Sb's site"}, "method": {"name": "HSE06 supercell at one k-point, with the atoms held where r²SCAN left them after a search in PBEsol, and corrected for its size", "program": "VASP 6.6.1, with our DFT code for the band gap and the permittivities, and pydefect 0.10.1 for the correction", "known_error": "Twelve levels of V to Ni in five semiconductors, none an oxide or halide, lay 0.2 eV too near the valence band on average and up to 0.75."}, "notes": ["Charges from +2 to −2 were calculated, in a supercell of 80 atoms whose images lie 10.3 Å apart. There, at one mean-value k-point, away from Γ, VASP relaxed 24 defect structures with PBEsol, and then, with r²SCAN, the best at each charge that the defect held. A relaxation stops, often at its first step in the second functional, once it is predicted to gain under 4 meV more in the first or 8 meV in the second, and that gain is counted. One that runs out of steps may have up to 50 meV left. The size correction (after Kumagai and Oba) uses a static permittivity of 9.2 to 12.0 by axis.", "An electron that might trap itself beside it wasn't sought.", "The remaining notes are on the crystal's structure and ground state.", "r²SCAN puts Cu's and Ag's filled d levels too high, so such a compound's gap is typically 0.8 to 1.5 eV too narrow, and can close."], "caution": "Some of these results are doubtful; see the notes after them.", "structure": {"cell": {"a": 6.84, "b": 8.999, "c": 7.301, "beta": 115.1}, "sites": [["Ag", "4e", 0, 0.3361, 0.25], ["Ge", "4e", 0, 0.6876, 0.25], ["Sb", "4a", 0, 0, 0], ["O", "4e", 0, 0.0754, 0.25], ["O", "8f", 0.1061, 0.2003, 0.6164], ["O", "8f", 0.1964, 0.4319, 0.9195]], "relaxed_in": "r²SCAN", "starting_structure": "a calculated one from the Alexandria database"}, "values": {"stable_charges": null, "transition_levels": null}, "ground_state": {"method": "r²SCAN", "program": "our DFT code", "energy_above_hull_meV_per_atom": 17, "magnetic_order": "none"}, "notes_on_the_results": {"notes": ["VASP then ran HSE06 on four of the defect's structures and on the perfect cell, with the atoms held. Those are the states that were stable in r²SCAN or might become so, with any other spin that lay lowest in PBEsol but that neither of the two could hold, and the hybrid hasn't tested any other charge. The valence-band top is the perfect cell's highest level, moved by r²SCAN's step from its k-point to the true top, and the gap of 2.1 eV is HSE06's by our DFT code. These values leave out spin–orbit coupling, which narrows the ground state's gap by 0.05 eV.", "Its levels in HSE06 aren't settled, since the study in r²SCAN, with self-interaction taken out, traps a hole on it, and the hybrid binds it less than that study does, and by under 0.6 eV if at all, on a structure from that study.", "Counting from the valence-band top, the study from r²SCAN's energies, in the same gap, has (+1/0) at 0.46 eV; (0/−1) at 1.77 eV. That study's energy at a charge of +1 isn't plain r²SCAN's, whose self-interaction tends to spread a carrier. The trapped hole's energy is taken from its orbital, as calculated in the same structure without that carrier. Not all of that study's levels are settled.", "These further numbers aren't settled. By HSE06's own states, at +1, 0 and −1, (+1/0) lies 0.13 eV above the valence-band top, and (0/−1) lies 1.04 eV below the conduction-band bottom."]}, "run_times": {"this_property": ["Our DFT code, r²SCAN single point (16 atoms, 48 k-points): 9 s on 4 vCPUs (Intel Xeon).", "Our DFT code, HSE06 single point with band energies (16 atoms, 84 k-points, bands at 2 k-points): 87 s on 16 vCPUs (AMD EPYC).", "Our DFT code, r²SCAN single point with band energies (16 atoms, 100 k-points, bands at 4 k-points): 13 s on 4 vCPUs (Intel Xeon).", "Our DFT code, r²SCAN DFPT Γ-point phonons, permittivity and Born charges with their ground state (16 atoms, 120 k-points, further k-points of its own for the field's response): 1.9 min on 16 vCPUs (AMD EPYC).", "pydefect, finite-size charge corrections, 30 runs: 2 to 4 s each on 4 vCPUs, summing to 70 s.", "Its runs, timed or not, include those on the perfect crystal, and the semilocal search for the defect's structures."]}}